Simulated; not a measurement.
{"formula": "C3H9Li2NO7S", "space_group": "P-1", "property": "Seebeck coefficient against doping and temperature", "of": {"carriers": "holes"}, "method": {"name": "Boltzmann equation at a constant relaxation time, on r²SCAN's bands with spin–orbit coupling and without rVV10", "program": "The DFT code and BoltzTraP2 26.3.1", "known_error": "In our only tests with gaps over 1 eV in r²SCAN, on three oxides and TiCoSb, whose gaps reach 2.2 eV, it fell short of all 14 measured coefficients, typically by a third. Our checks add no k-points between the lines that a note describes, so a value can occasionally be off by several times what they show, above all where many bands cross near an edge, as in a supercell."}, "notes": ["Each mass is that of one parabolic band with as many holes and the same conductivity or Seebeck coefficient.", "The values without an axis are for grains of all orientations side by side. In so low a symmetry the axes are the conductivity's principal ones, which are found anew at each doping and temperature.", "While one sign of carrier conducts, the coefficient depends on how the relaxation time changes with energy, and not on its length. The second set of values has scattering in proportion to the density of states, which in doped crystals missed measurements by more, nearly always falling short, and sometimes had the wrong sign.", "Doping only moves the Fermi level in the static crystal's bands, which is crude at 10²¹ per cm³. Phonon drag and polarons are left out, and whether the crystal can be so doped or so heated isn't calculated.", "The remaining notes are on the crystal's structure and ground state.", "The gap in r²SCAN+rVV10 is typically 20 to 30% too narrow, by our tests."], "caution": "Some of these results are doubtful; see the notes after them.", "values": {"net_doping_per_cm3": [1e+18, 1e+19, 1e+20, 1e+21], "seebeck_coefficient_microvolt_per_K": {"300 K": [774, 576, 377, 179], "600 K": [838, 640, 441, 244], "900 K": [876, 677, 479, 281]}, "seebeck_coefficient_with_scattering_by_density_of_states_microvolt_per_K": {"300 K": [779, 580, 382, 184], "600 K": [829, 630, 432, 233], "900 K": [867, 669, 470, 273]}, "seebeck_coefficient_by_axis_microvolt_per_K": {"best conducting": {"300 K": [762, 564, 365, 164], "600 K": [821, 622, 424, 226], "900 K": [857, 658, 460, 262]}, "second": {"300 K": [796, 598, 400, 209], "600 K": [865, 667, 468, 271], "900 K": [902, 704, 506, 308]}, "third": {"300 K": [822, 624, 426, 227], "600 K": [877, 679, 480, 281], "900 K": [906, 707, 509, 309]}}, "conductivity_over_relaxation_time_1e18_per_ohm_m_s": {"300 K": [0.00057, 0.0057, 0.056, 0.5], "600 K": [0.00036, 0.0036, 0.036, 0.34], "900 K": [0.00027, 0.0027, 0.027, 0.26]}, "conductivity_over_relaxation_time_by_axis_1e18_per_ohm_m_s": {"best conducting": {"300 K": [0.0013, 0.013, 0.12, 1.1], "600 K": [0.0007, 0.007, 0.069, 0.64], "900 K": [0.00048, 0.0048, 0.048, 0.45]}, "second": {"300 K": [0.00029, 0.0029, 0.029, 0.26], "600 K": [0.00023, 0.0023, 0.023, 0.22], "900 K": [0.00019, 0.0019, 0.019, 0.19]}, "third": {"300 K": [0.00017, 0.0017, 0.017, 0.17], "600 K": [0.00015, 0.0015, 0.015, 0.15], "900 K": [0.00013, 0.0013, 0.013, 0.13]}}, "fermi_level_below_the_valence_band_top_eV": {"300 K": [-0.2, -0.14, -0.08, -0.01], "600 K": [-0.43, -0.31, -0.19, -0.07], "900 K": [-0.68, -0.5, -0.32, -0.14]}, "conductivity_mass_in_electron_masses": {"300 K": [50, 50, 50, 56], "600 K": [79, 79, 79, 84], "900 K": [110, 110, 110, 110]}, "seebeck_mass_in_electron_masses": {"300 K": [8.8, 8.8, 8.7, 8.0], "600 K": [7.2, 7.2, 7.2, 7.0], "900 K": [6.4, 6.4, 6.4, 6.3]}, "highest_power_factor_over_relaxation_time_1e10_W_per_m_K2_s": {"300 K": 1.6, "600 K": 2.0, "900 K": 2.0}, "doping_at_that_power_factor_per_cm3": {"300 K": 9e+20, "600 K": 1e+21, "900 K": 1e+21}, "seebeck_coefficient_at_that_power_factor_microvolt_per_K": {"300 K": 192, "600 K": 244, "900 K": 281}, "gap_of_these_bands_eV": 5.86}, "structure": {"cell": {"a": 5.042, "b": 9.227, "c": 9.647, "alpha": 63.76, "beta": 82.8, "gamma": 86.25}, "sites": [["Li", "2i", 0.2289, 0.249, 0.1909], ["Li", "2i", 0.2389, 0.882, 0.9109], ["C", "2i", 0.258, 0.702, 0.4609], ["C", "2i", 0.2958, 0.8131, 0.6553], ["C", "2i", 0.4389, 0.733, 0.5585], ["O", "2i", 0.0518, 0.8487, 0.6428], ["O", "2i", 0.1362, 0.1697, 0.045], ["O", "2i", 0.221, 0.476, 0.1053], ["O", "2i", 0.1968, 0.3879, 0.7824], ["O", "2i", 0.2783, 0.1119, 0.8244], ["O", "2i", 0.4204, 0.7594, 0.0898], ["O", "2i", 0.4299, 0.8398, 0.7437], ["N", "2i", 0.1771, 0.8583, 0.3352], ["H", "2i", 0.0342, 0.8449, 0.2738], ["H", "2i", 0.0536, 0.5217, 0.1333], ["H", "2i", 0.0779, 0.6398, 0.5313], ["H", "2i", 0.0975, 0.9377, 0.3786], ["H", "2i", 0.3592, 0.631, 0.4046], ["H", "2i", 0.3422, 0.9098, 0.258], ["H", "2i", 0.352, 0.5524, 0.0976], ["H", "2i", 0.3919, 0.1916, 0.5142], ["H", "2i", 0.5227, 0.6187, 0.6388], ["S", "2i", 0.2963, 0.2302, 0.8896]], "relaxed_in": "r²SCAN+rVV10", "starting_structure": "a measured one from the Crystallography Open Database"}, "ground_state": {"method": "r²SCAN+rVV10", "program": "dft", "energy_above_hull_meV_per_atom": 60, "magnetic_order": "none"}, "notes_on_the_results": {"notes": ["The holes are so heavy that they may hop rather than move in bands, which the calculation assumes.", "The bands have a gap of 5.86 eV, against a gap of 5.86 eV without spin–orbit coupling.", "Within 0.3 eV of their top, the valence bands have maxima at the zone-boundary point k = (0.5, 0.5, 0.5) (one valley), at the zone-boundary point k = (0.5, 0, 0.5) (one valley, 0.05 eV lower), at the zone-boundary point k = (0.5, 0, 0.5) (one valley, 0.13 eV lower), at the zone-boundary point k = (0.5, 0, 0.5) (one valley, 0.15 eV lower) and further off at other points. Here k is in the reciprocal axes of the conventional cell. Valleys with a barrier of under 15 meV between them count as one. Where two bands cross, the interpolation can make the crossing look like a valley.", "The sums count the calculated bands' states within 1.2 eV of the band edges, with BoltzTraP2's limit on the Fermi function's argument (fd._FD_XMAX) set to 60. For the second set, our script finds the mean squared velocity at each energy in bins of 0.005 meV, on up to eight randomly shifted k-meshes.", "BoltzTraP2 interpolated the bands from 452 k-points that symmetry leaves distinct, and misses further points near the edges by about 1 meV. The crystal's lattice planes lie up to 8.6 Å apart, so each k-point near a band edge was put on a line of 16 across the zone, at right angles to those planes. As a check, the sums were repeated with lines of half as many, and with a Fourier series that is smoother from one line to the next, each time with other random shifts. That changes the given tables of Seebeck coefficients and conductivities by 2% or less, with a coefficient's size taken as at least 86 μV/K and at most 500.", "The highest power factor is sought among the dopings of 10¹⁷ to 10²¹ per cm³ that give the coefficient the carriers' own sign, and leave the Fermi level within 0.5 eV of the gap. At 600 and 900 K it is still rising at one of those limits.", "The remaining notes are on the crystal's structure and ground state.", "The crystal's relaxation moved far from the starting structure.", "Its volume ends 5% smaller than in the measured structure from which it began. The calculation leaves out thermal and zero-point expansion."]}, "run_times": {"this_property": ["r²SCAN single point, 2 runs (46 atoms): 7 s (36 k-points) and 18 s (112 k-points) on 16 vCPUs (AMD EPYC).", "r²SCAN single point with band energies, 2 runs (46 atoms, 36 k-points): 11 s (bands at 29 k-points) and 19 s (bands at 113 k-points) on 16 vCPUs (AMD EPYC).", "r²SCAN+SOC single point with band energies, 2 runs (46 atoms, 36 k-points): 54 s (bands at 40 k-points) and 1.8 min (bands at 58 k-points) on 16 vCPUs (Intel Xeon).", "r²SCAN+SOC single point with band energies, 2 runs (46 atoms, 36 k-points, bands at 200 k-points): 4.0 to 13 min each on 16 vCPUs (Intel Xeon).", "BoltzTraP2, band interpolation and Boltzmann transport, 3 runs (46 atoms, 18 bands): from 31 s (228 irreducible k-points) to 37 s (452 irreducible k-points) on 4 vCPUs (AMD EPYC), summing to 1.7 min.", "BoltzTraP2, band interpolation and search for valleys (46 atoms, 18 bands, 58 irreducible k-points): 3 s on 4 vCPUs (AMD EPYC).", "Together these used 5.6 vCPU-hours."]}}